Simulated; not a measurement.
{"formula": "RbKRuO4", "space_group": "P2_1/m", "property": "magnetic ground state among collinear orders", "method": {"name": "r²SCAN", "program": "dft", "known_error": "On insulators without a U in our tests, it told rightly whether a magnet has a net moment or is an antiferromagnet in 124 of 135, missed measured ordered moments by 0.4 μB on average, and gave an order to 9 of 22 that really have none. Its competing phases and elements may have used any of our builds. Put on one zero, their energies agreed within 0.13 meV per atom in nine of ten, but about one magnetic run in fifty ended in another state."}, "notes": ["The moments are spins alone, and a site's is that within a sphere whose radius is about 0.4 of its atom's shortest bond. That holds only a third to three quarters of a 4d or 5d ion's spin.", "A label such as O1 counts that element's sites, in the structure's order."], "caution": "Some of these results are doubtful; see the notes after them.", "structure": {"cell": {"a": 6.389, "b": 6.234, "c": 7.615, "beta": 109.21}, "sites": [["Rb", "2e", 0.2016, 0.25, 0.4351], ["K", "2e", 0.3077, 0.25, 0.9605], ["Ru", "2e", 0.7503, 0.25, 0.8081], ["O", "2e", 0.9066, 0.25, 0.0473], ["O", "2e", 0.9224, 0.25, 0.6673], ["O", "4f", 0.4342, 0.5274, 0.2421]], "relaxed_in": "r²SCAN", "starting_structure": "a calculated one from the Alexandria database"}, "values": {"magnetic_order": "antiferromagnetic", "kind_of_order_is_decided_in_this_method": true, "net_moment_μB_per_formula_unit": 0.0, "site_moments_μB": {"Ru": [0.8, -0.8], "O1": [0.18, -0.18], "O2": [0.16, -0.16], "O3": [0.19, -0.19]}, "list_of_orders": [{"order": "the ground state's order (spins opposed in half of the Ru–Ru pairs at 4.72 Å, half at 5.66 Å, half at 5.89 Å and all at 6.39 Å)", "energy_meV_per_magnetic_atom": -1.3}, {"order": "spins opposed in half of the Ru–Ru pairs at 4.72 Å, half at 5.66 Å, half at 5.89 Å and none at 6.39 Å", "energy_meV_per_magnetic_atom": -1.2}, {"order": "spins opposed in all of the Ru–Ru pairs at 4.72 Å, none at 5.66 Å, all at 5.89 Å and none at 6.39 Å", "energy_meV_per_magnetic_atom": -1.0}, {"order": "spins opposed in all of the Ru–Ru pairs at 4.72 Å, all at 5.66 Å, all at 5.89 Å and none at 6.39 Å", "energy_meV_per_magnetic_atom": -1.0}, {"order": "parallel spins", "energy_meV_per_magnetic_atom": 0}]}, "ground_state": {"method": "r²SCAN", "program": "dft", "energy_above_hull_meV_per_atom": 40}, "notes_on_the_results": {"notes": ["By their coarse meshes of k-points, the list's energies can be several meV off.", "Spins are opposed in half of the Ru–Ru pairs at 4.72 Å and in half at 5.66 Å. The spins form alternating (110) layers, 4.3 Å apart.", "This is the lowest state found from 11 collinear starts. The list's distances and energies, per Ru, are from rougher runs with fewer k-points, on the structure relaxed from parallel spins. With the full k-points, and relaxed only where that promised a gain, this state lies 1.3 meV per Ru below parallel spins. Relaxing this order promised next to no gain, so its structure is the one to which the parallel start relaxed. The list leaves out further states, from −0.8 up.", "Without a U, the gap in r²SCAN of a compound with moments on an open d shell can be several times too narrow.", "The ground state leaves out spin–orbit coupling, which is strong on Ru, and can change or remove the moments, and with them the order and any gap."]}}